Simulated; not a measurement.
{"material": "amorphous Mg₀.₆Zn₀.₄O₁ on GaN", "family": "amorphous insulators on GaN and silicon carbide", "design": {"channel": "GaN", "host": "Mg", "guest": "Zn", "share": 0.4, "nitrogen": 0}, "what": "one cell of amorphous Mg₀.₆Zn₀.₄O₁", "formula": "Mg41Zn27O68", "method": "Quenched from the melt with the learned potential PET-MAD, which also gave the vibrations, and relaxed with its cell in r²SCAN (our DFT code). The gap with vibrations is from one snapshot, so its difference from the gap at rest is noisy. A gap is at Γ. It passes over one filled level for every 20 anions, and up to as many empty ones that are spread over fewer than ten atoms. The optical permittivity is from r²SCAN in VASP.", "check_against_measurements": {"summary": "Barriers for holes were compared with 18 photoemission values from three groups, mostly of simple oxides on GaN. A change of insulator within one group's values was 0.63 eV off, against 1.03 eV for predicting no change, but among the metal oxides alone it was hardly better than predicting no change. Barriers for electrons failed the same check (1.6 eV off, no better than no change), and oxynitrides, the interface's own dipole and the other properties are unchecked.", "properties": {"barrier for holes": {"bar": "missed, with an error in a change of 0.63 eV, where 0.5 was allowed and predicting no change gives 1.03", "least_change_taken_as_resolved": "0.65 eV"}}, "failed": {"barrier for electrons": "an error in a change of 1.63 eV, against a bar of 0.50 and 1.60 for predicting no change"}}, "caveats": ["The hybrid's gaps of these glasses can miss those of real films by about 2 eV either way. Silica's is 9.9 eV against a measured 8.9 (Afanas'ev and Stesmans, 2000), and MgO's barriers on GaN are 2.3 eV for holes and 0.1 for electrons, against a measured 1.2 and 2.8 (Supardan and colleagues, 2019)."], "caution": "Some of these results are doubtful; see the notes after them.", "quench_ps": 14.4, "partly_crystallised": false, "density_g_cm3": 3.824, "optical_permittivity_zz": 3.31, "gap_ev": {"r2scan": 2.222, "hse06": 3.327, "dielectric_dependent_pbe0": 4.54, "dielectric_dependent_pbe0_with_vibrations": 4.265}, "cations": {"Mg": {"anions_around": 4.366, "median_bond_angstrom": 2.001}, "Zn": {"anions_around": 3.815, "median_bond_angstrom": 1.986}}, "largest_force_left_ev_angstrom": 0.04, "structure_from_learned_potential": {"lattice_angstrom": [[11.901, 0.0, 0.0], [0.0, 11.901, 0.0], [0.0, 0.0, 11.901]], "sites_fractional": [["Zn", 0.4241, 0.9417, 0.3185], ["O", 0.8891, 0.8554, 0.5867], ["Mg", 0.7098, 0.8099, 0.3067], ["O", 0.6887, 0.3208, 0.5036], ["O", 0.0539, 0.384, 0.8563], ["Zn", 0.1727, 0.8189, 0.7659], ["O", 0.8269, 0.9351, 0.8241], ["Mg", 0.3843, 0.8479, 0.7238], ["Mg", 0.434, 0.2427, 0.2817], ["O", 0.4967, 0.2248, 0.6343], ["O", 0.0825, 0.6049, 0.0026], ["Mg", 0.7432, 0.5956, 0.1282], ["Mg", 0.7962, 0.5903, 0.8006], ["Zn", 0.9102, 0.8061, 0.7571], ["O", 0.7994, 0.6801, 0.9484], ["O", 0.3088, 0.6057, 0.5322], ["Zn", 0.5329, 0.0145, 0.6971], ["Mg", 0.5423, 0.4879, 0.9453], ["O", 0.5804, 0.5553, 0.4221], ["Mg", 0.5342, 0.8392, 0.5236], ["O", 0.4096, 0.9587, 0.5904], ["O", 0.9086, 0.4454, 0.0582], ["Zn", 0.0642, 0.23, 0.9061], ["O", 0.5054, 0.6177, 0.8532], ["Mg", 0.2781, 0.6839, 0.3891], ["O", 0.4934, 0.4702, 0.6139], ["O", 0.2582, 0.4424, 0.9628], ["O", 0.6855, 0.7765, 0.4612], ["O", 0.6394, 0.7106, 0.1919], ["Mg", 0.4197, 0.5135, 0.4465], ["Zn", 0.7198, 0.2087, 0.154], ["Zn", 0.1321, 0.1166, 0.4302], ["O", 0.1466, 0.9567, 0.4277], ["Mg", 0.0301, 0.1004, 0.0761], ["O", 0.6456, 0.9506, 0.5979], ["O", 0.2967, 0.4529, 0.7254], ["Mg", 0.8026, 0.2036, 0.4727], ["Zn", 0.6009, 0.4035, 0.1612], ["Mg", 0.2015, 0.1007, 0.6895], ["Mg", 0.333, 0.534, 0.1524], ["O", 0.7161, 0.2103, 0.9953], ["Zn", 0.4077, 0.1174, 0.5335], ["O", 0.977, 0.407, 0.3261], ["Mg", 0.7491, 0.0144, 0.7071], ["Mg", 0.3877, 0.6015, 0.6943], ["O", 0.2937, 0.7118, 0.8098], ["Mg", 0.0089, 0.2354, 0.2944], ["Mg", 0.668, 0.2306, 0.6703], ["Mg", 0.805, 0.7082, 0.5594], ["O", 0.4518, 0.8445, 0.0349], ["Mg", 0.1271, 0.4765, 0.321], ["O", 0.082, 0.2602, 0.0725], ["Zn", 0.9278, 0.6074, 0.0148], ["Zn", 0.6057, 0.0808, 0.3344], ["Mg", 0.7664, 0.9274, 0.4853], ["O", 0.8034, 0.1481, 0.6314], ["Mg", 0.9361, 0.4028, 0.7514], ["O", 0.855, 0.8874, 0.3204], ["O", 0.4815, 0.728, 0.6365], ["O", 0.1275, 0.6436, 0.318], ["Zn", 0.3788, 0.342, 0.0115], ["Zn", 0.5351, 0.6365, 0.2852], ["O", 0.3074, 0.9623, 0.206], ["O", 0.5906, 0.2524, 0.2361], ["O", 0.9488, 0.1213, 0.9242], ["O", 0.4494, 0.1026, 0.3746], ["Zn", 0.0741, 0.8885, 0.0055], ["Zn", 0.2793, 0.0623, 0.8918], ["Mg", 0.2243, 0.6023, 0.9257], ["Mg", 0.148, 0.9543, 0.2583], ["O", 0.4014, 0.3502, 0.4081], ["O", 0.5205, 0.8798, 0.8035], ["Zn", 0.3294, 0.0812, 0.0961], ["Mg", 0.7872, 0.3736, 0.9634], ["O", 0.5831, 0.9257, 0.2714], ["Zn", 0.4193, 0.7196, 0.9402], ["O", 0.8535, 0.2239, 0.2343], ["Zn", 0.9588, 0.643, 0.3297], ["O", 0.3829, 0.5919, 0.2992], ["Zn", 0.032, 0.6865, 0.5924], ["Mg", 0.0802, 0.4306, 0.0267], ["O", 0.0438, 0.8577, 0.8495], ["O", 0.4639, 0.4603, 0.0963], ["O", 0.6744, 0.9418, 0.0148], ["O", 0.0453, 0.053, 0.665], ["Zn", 0.5926, 0.5993, 0.5801], ["Mg", 0.439, 0.3598, 0.7255], ["Mg", 0.87, 0.394, 0.2075], ["Zn", 0.9648, 0.1837, 0.6128], ["O", 0.9657, 0.1518, 0.4405], ["O", 0.6775, 0.4741, 0.0309], ["O", 0.489, 0.3391, 0.8816], ["Zn", 0.5257, 0.3319, 0.5122], ["Mg", 0.2503, 0.3014, 0.453], ["Zn", 0.3071, 0.831, 0.1133], ["O", 0.9313, 0.6087, 0.4847], ["Mg", 0.0335, 0.927, 0.5513], ["O", 0.2108, 0.1998, 0.8216], ["Mg", 0.7941, 0.0581, 0.9598], ["O", 0.177, 0.0241, 0.0173], ["O", 0.936, 0.6498, 0.72], ["Mg", 0.9786, 0.4397, 0.4866], ["Zn", 0.9853, 0.0113, 0.8127], ["O", 0.7459, 0.0722, 0.3987], ["O", 0.7306, 0.4714, 0.2491], ["O", 0.3504, 0.2369, 0.1375], ["O", 0.2638, 0.961, 0.7635], ["O", 0.8952, 0.6735, 0.1854], ["Zn", 0.7995, 0.8399, 0.9693], ["O", 0.1431, 0.803, 0.6009], ["Mg", 0.5278, 0.9588, 0.9392], ["O", 0.9515, 0.3416, 0.6071], ["Mg", 0.5876, 0.7358, 0.7638], ["Mg", 0.8839, 0.0531, 0.3086], ["O", 0.1743, 0.2401, 0.3237], ["O", 0.0308, 0.0652, 0.2341], ["Mg", 0.5633, 0.1955, 0.9166], ["Zn", 0.221, 0.4892, 0.5944], ["Zn", 0.6895, 0.4368, 0.395], ["O", 0.2483, 0.1666, 0.5472], ["O", 0.792, 0.428, 0.8113], ["O", 0.146, 0.4267, 0.4772], ["O", 0.9115, 0.9323, 0.0535], ["O", 0.376, 0.8184, 0.411], ["O", 0.6316, 0.1103, 0.7913], ["O", 0.292, 0.6756, 0.0678], ["O", 0.1881, 0.4585, 0.1762], ["Mg", 0.9355, 0.839, 0.1869], ["Mg", 0.1323, 0.662, 0.1493], ["O", 0.705, 0.6566, 0.6819], ["Mg", 0.2036, 0.2938, 0.1719], ["Mg", 0.2123, 0.3651, 0.8281], ["Mg", 0.5874, 0.8535, 0.1248], ["O", 0.4327, 0.0903, 0.9604], ["Mg", 0.2714, 0.8915, 0.5144], ["O", 0.1047, 0.8265, 0.1561]]}, "structure_after_r2scan": {"lattice_angstrom": [[12.096, 0.033, 0.028], [0.033, 11.49, 0.243], [0.028, 0.243, 12.033]], "sites_fractional": [["Zn", 0.4052, 0.9389, 0.3132], ["O", 0.8857, 0.8513, 0.5901], ["Mg", 0.7029, 0.8098, 0.3105], ["O", 0.6998, 0.3361, 0.5139], ["O", 0.058, 0.3905, 0.8637], ["Zn", 0.1759, 0.824, 0.7592], ["O", 0.8258, 0.9297, 0.8228], ["Mg", 0.3849, 0.8549, 0.7111], ["Mg", 0.4469, 0.2478, 0.2864], ["O", 0.4697, 0.1979, 0.6405], ["O", 0.0849, 0.6272, 0.0037], ["Mg", 0.7376, 0.6032, 0.1224], ["Mg", 0.7853, 0.5922, 0.8138], ["Zn", 0.9075, 0.7976, 0.7557], ["O", 0.8001, 0.6739, 0.9563], ["O", 0.3112, 0.6017, 0.5281], ["Zn", 0.5392, 0.0527, 0.7001], ["Mg", 0.5524, 0.4964, 0.9465], ["O", 0.5811, 0.5642, 0.4251], ["Mg", 0.5459, 0.8548, 0.5378], ["O", 0.3954, 0.9302, 0.5565], ["O", 0.9205, 0.4389, 0.0639], ["Zn", 0.0593, 0.2256, 0.9158], ["O", 0.5214, 0.6401, 0.871], ["Mg", 0.2637, 0.668, 0.3808], ["O", 0.4997, 0.4586, 0.6158], ["O", 0.2593, 0.444, 0.9622], ["O", 0.6812, 0.7839, 0.469], ["O", 0.6354, 0.7136, 0.1919], ["Mg", 0.4275, 0.5082, 0.4521], ["Zn", 0.7323, 0.2012, 0.1585], ["Zn", 0.1095, 0.1333, 0.4273], ["O", 0.1253, 0.9692, 0.4325], ["Mg", 0.0358, 0.0256, 0.0597], ["O", 0.6463, 0.9726, 0.6008], ["O", 0.2975, 0.4455, 0.7211], ["Mg", 0.7907, 0.1936, 0.4856], ["Zn", 0.6069, 0.3978, 0.154], ["Mg", 0.1956, 0.1071, 0.6914], ["Mg", 0.3429, 0.5402, 0.1512], ["O", 0.7208, 0.2191, 0.0014], ["Zn", 0.3883, 0.0982, 0.5267], ["O", 0.9592, 0.4375, 0.335], ["Mg", 0.746, 0.0268, 0.7139], ["Mg", 0.3767, 0.6046, 0.6865], ["O", 0.2971, 0.7105, 0.8001], ["Mg", 0.0275, 0.2068, 0.2142], ["Mg", 0.7784, 0.3339, 0.6719], ["Mg", 0.7986, 0.7049, 0.5598], ["O", 0.447, 0.8676, 0.0311], ["Mg", 0.1192, 0.4493, 0.3186], ["O", 0.0988, 0.2546, 0.0743], ["Zn", 0.9302, 0.6106, 0.0339], ["Zn", 0.5988, 0.0745, 0.334], ["Mg", 0.7662, 0.9301, 0.4877], ["O", 0.8042, 0.1689, 0.6494], ["Mg", 0.9578, 0.4559, 0.7578], ["O", 0.8468, 0.8866, 0.3216], ["O", 0.4859, 0.7247, 0.6366], ["O", 0.1196, 0.6229, 0.3242], ["Zn", 0.3885, 0.3521, 0.0066], ["Zn", 0.5308, 0.6352, 0.2811], ["O", 0.3019, 0.9888, 0.1923], ["O", 0.598, 0.2396, 0.232], ["O", 0.9476, 0.1103, 0.9344], ["O", 0.4438, 0.099, 0.3728], ["Zn", 0.0685, 0.8127, 0.9951], ["Zn", 0.2803, 0.0508, 0.8929], ["Mg", 0.2308, 0.612, 0.927], ["Mg", 0.1628, 0.9319, 0.2758], ["O", 0.4115, 0.3414, 0.4181], ["O", 0.5156, 0.8986, 0.7875], ["Zn", 0.3703, 0.0924, 0.0935], ["Mg", 0.8012, 0.372, 0.9672], ["O", 0.5659, 0.9191, 0.2775], ["Zn", 0.4241, 0.7297, 0.953], ["O", 0.8673, 0.2215, 0.2305], ["Zn", 0.9542, 0.6166, 0.3286], ["O", 0.3841, 0.5852, 0.3008], ["Zn", 0.0181, 0.6935, 0.5898], ["Mg", 0.086, 0.433, 0.0253], ["O", 0.0408, 0.8393, 0.836], ["O", 0.4731, 0.4694, 0.093], ["O", 0.6775, 0.9428, 0.0207], ["O", 0.0418, 0.0576, 0.6787], ["Zn", 0.59, 0.5996, 0.5849], ["Mg", 0.4366, 0.348, 0.727], ["Mg", 0.868, 0.3967, 0.2158], ["Zn", 0.9637, 0.1921, 0.6235], ["O", 0.9494, 0.1324, 0.4624], ["O", 0.6876, 0.4725, 0.0257], ["O", 0.4946, 0.3518, 0.8793], ["Zn", 0.5375, 0.312, 0.532], ["Mg", 0.2557, 0.2965, 0.445], ["Zn", 0.2807, 0.8614, 0.0855], ["O", 0.9222, 0.6116, 0.4923], ["Mg", 0.0208, 0.9449, 0.5563], ["O", 0.2036, 0.195, 0.8292], ["Mg", 0.7764, 0.0693, 0.9405], ["O", 0.1781, 0.9644, 0.9909], ["O", 0.9344, 0.6292, 0.7293], ["Mg", 0.9786, 0.4448, 0.4936], ["Zn", 0.9845, 0.0006, 0.823], ["O", 0.7394, 0.0756, 0.3946], ["O", 0.7237, 0.4689, 0.2448], ["O", 0.3678, 0.2516, 0.1427], ["O", 0.2697, 0.9666, 0.7526], ["O", 0.8881, 0.668, 0.1881], ["Zn", 0.7983, 0.8395, 0.9745], ["O", 0.1303, 0.8037, 0.602], ["Mg", 0.5405, 0.9712, 0.9248], ["O", 0.9388, 0.3606, 0.6269], ["Mg", 0.5862, 0.7475, 0.7624], ["Mg", 0.8876, 0.0551, 0.317], ["O", 0.157, 0.2597, 0.3135], ["O", 0.0273, 0.0381, 0.2224], ["Mg", 0.5743, 0.2092, 0.9196], ["Zn", 0.2209, 0.4805, 0.5895], ["Zn", 0.69, 0.4481, 0.3943], ["O", 0.2358, 0.1623, 0.541], ["O", 0.8024, 0.4225, 0.8076], ["O", 0.1413, 0.4126, 0.4821], ["O", 0.9299, 0.8923, 0.0473], ["O", 0.2919, 0.8301, 0.3594], ["O", 0.6424, 0.0938, 0.8271], ["O", 0.2977, 0.6832, 0.0612], ["O", 0.1904, 0.469, 0.1724], ["Mg", 0.944, 0.8352, 0.201], ["Mg", 0.1441, 0.6494, 0.1605], ["O", 0.7029, 0.6568, 0.6874], ["Mg", 0.2204, 0.3005, 0.1645], ["Mg", 0.2128, 0.3637, 0.8327], ["Mg", 0.5761, 0.8617, 0.1265], ["O", 0.4361, 0.1062, 0.9512], ["Mg", 0.2468, 0.8817, 0.5031], ["O", 0.112, 0.8153, 0.165]]}, "notes_on_the_results": {"known_limit": "Against 12 measured cases on GaN and SiC, ten of this method's conduction edges were within about 0.8 eV, as often high as low. MgO's was about 3 eV too low, and that of an oxide of Al and Ti 1.5 eV too high. So a change in the barrier for electrons between insulators was no better than predicting none. "}, "run_times": ["r²SCAN and HSE06 on the channel's crystal in our DFT code (4 atoms): 11 s on 16 vCPUs (Intel Xeon).", "melt, quench and vibrations of the glass with PET-MAD, 6 runs (136 atoms): 2,930 to 3,295 s each on 4 vCPUs (AMD EPYC).", "r²SCAN relaxation of the glass in our DFT code, 6 runs (136 atoms): 118 to 1,171 s each on 16 vCPUs (AMD EPYC, Intel Xeon).", "levels of the glass in our DFT code, once with HSE06 and twice with dielectric-dependent PBE0, 6 runs (136 atoms): 451 to 998 s each on 16 vCPUs (AMD EPYC, Intel Xeon).", "melt and quench of the insulator on the channel with PET-MAD, 10 runs (317 atoms): 725 to 1,928 s each on 16 vCPUs (AMD EPYC, Intel Xeon).", "r²SCAN relaxation of the stack in our DFT code, 10 runs (407 atoms): 413 to 1,009 s each on 16 vCPUs (AMD EPYC, Intel Xeon)."]}